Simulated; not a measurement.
{"formula": "Ba6SbP2I3", "space_group": "C2/m", "property": "Bader charges", "method": {"name": "r²SCAN+rVV10, with Bader's analysis of the density", "program": "our DFT code", "known_error": "In our tests on over 100 crystals, our DFT code's and VASP's mean charges of an element differed by 0.01 e in the median, and by about 0.3 e at most, in perchlorates, where our DFT code's match a calculation with all the electrons."}, "notes": ["A Bader charge is not an oxidation state: in a salt it's usually smaller, and in an alloy it also counts how the atoms share the space.", "Our own script averages the atoms' charges, and gives any maximum of the density on a bond between two like atoms of a non-metal or metalloid to those atoms.", "The values leave out spin–orbit coupling.", "The remaining notes are on the crystal's structure and ground state.", "The gap in r²SCAN+rVV10 is typically 20 to 30% too narrow, by our tests."], "structure": {"cell": {"a": 8.37, "b": 14.497, "c": 8.704, "beta": 108.75}, "sites": [["Ba", "4i", 0.2815, 0, 0.7947], ["Ba", "8j", 0.2441, 0.1752, 0.2064], ["Sb", "2a", 0, 0, 0], ["P", "4g", 0, 0.333, 0], ["I", "2d", 0, 0.5, 0.5], ["I", "4h", 0, 0.1624, 0.5]], "relaxed_in": "r²SCAN+rVV10", "starting_structure": "a calculated one from the Alexandria database"}, "values": {"mean_charges_e": {"Ba": 1.35, "Sb": -1.83, "P": -1.91, "I": -0.83}, "mean_basin_volumes_Å3": {"Ba": 30.6, "Sb": 57.6, "P": 45.2, "I": 56.1}}, "ground_state": {"method": "r²SCAN+rVV10", "program": "our DFT code", "energy_above_hull_meV_per_atom": 6, "magnetic_order": "none"}, "run_times": {"this_property": ["Our DFT code, r²SCAN+rVV10 single point with Bader charges (12 atoms, 84 k-points): 21 s on 16 vCPUs (Intel Xeon)."]}}